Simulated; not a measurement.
{"formula": "Tl3BO3", "space_group": "P6_3/m", "property": "refractive index and optical absorption", "method": {"name": "r²SCAN by independent particles, moved to HSE06's gap, without excitons, local fields, phonons or spin–orbit coupling", "program": "dft", "known_error": "In our tests on 54 crystals with direct gaps over 1.2 eV, it missed the refractive index measured below the gap by 3% on average, while Abbe numbers were about a quarter too high, and absorption near the edge was often only half the measured."}, "notes": ["Local fields, which are strong in a molecule or a molecular ion, would lower the index most along its bonds, and can halve the birefringence. If p, d or f levels of Tl form a band edge, spin–orbit coupling mixes them, which can brighten a weak or forbidden transition, though not one that parity forbids.", "The onsets share the error of HSE06's gap. In our tests on 150 semiconductors to which it gave 1 to 4 eV, HSE06 missed the measured gap by 0.3 eV on average, and was up to about 1 eV too narrow in ionic ones.", "The remaining notes are on the crystal's structure and ground state.", "The gap in r²SCAN is typically 20 to 30% too narrow, by our tests."], "values": {"refractive_index_at_long_wavelengths": 2.33, "electronic_permittivity": 5.42, "refractive_index_at_589_nm": 2.55, "refractive_index_at_589_nm_by_polarisation": {"across c": 2.59, "along c": 2.47}, "birefringence_at_long_wavelengths": 0.058, "birefringence_at_589_nm": 0.123, "abbe_number": null, "onset_of_direct_absorption_at_1_per_μm_eV": 2.45, "onset_above_band_gap_eV": 0.34, "onset_of_direct_absorption_at_10_per_μm_eV": 3.33, "direct_absorption_at_589_nm_per_μm": 0, "efficiency_of_an_ideal_solar_cell_0.5_μm_thick_by_direct_absorption_percent": 11.6}, "structure": {"cell": {"a": 9.317, "c": 3.737}, "sites": [["Tl", "6h", 0.3567, 0.0588, 0.25], ["B", "2c", "1/3", "2/3", 0.25], ["O", "6h", 0.1621, 0.5906, 0.25]], "relaxed_in": "r²SCAN", "starting_structure": "a measured one from the Crystallography Open Database"}, "ground_state": {"method": "r²SCAN", "program": "dft", "energy_above_hull_meV_per_atom": 0, "magnetic_order": "none"}, "notes_on_the_results": {"notes": ["Every transition is moved up by 0.44 eV, which makes the least direct gap 2.23 eV, as in HSE06. The band gap in HSE06 is 2.10 eV, and without phonons nothing is absorbed between the two.", "The transition across r²SCAN's least direct gap, at Γ, is forbidden or nearly so: its Kane energy 2|p|²/m is under 0.01 eV. The first transition at that point whose mean Kane energy is 1 eV or more lies 1.39 eV higher.", "The polarisations' onsets lie close together: their spread, from where one reaches 1 per μm to where all do, is 0.05 eV.", "Up to 9 eV, the mean ε₂, smoothed, has a peak of 10 at 4.3 eV.", "The mean index rises by 0.2170 from 656 to 486 nm, for an Abbe number of 7.1, which doesn't count, since the crystal absorbs at or near those wavelengths.", "Sunlight (AM1.5G) offers 12.4 mA/cm² above the band gap of 2.10 eV, of which a film 500 nm thick on a mirror, with no reflection at its front, absorbs 7.0 by direct transitions. With only the radiative loss of a perfect absorber with that gap, a film's efficiency would be 11.6%."]}, "run_times": {"this_property": ["HSE06 single point with band energies (14 atoms, 54 k-points, bands at 4 k-points): 17 s on 16 vCPUs (AMD EPYC).", "r²SCAN single point with independent-particle optics, 2 runs (14 atoms, 72 k-points): 12 s (1 k-point for the optics, 23 empty bands) and 4.6 min (55 empty bands) on 4 vCPUs (AMD EPYC).", "Together these used 24 vCPU-minutes."]}}